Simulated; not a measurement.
{"defect": "interstitial O", "place": "1.8 Å into the Si₀.₇₅Ge₀.₂₅ from interface 1, strained Si₀.₇₅Ge₀.₂₅(001) under SiO₂", "stack": "SiO₂ on strained Si₀.₇₅Ge₀.₂₅(001)", "series": ["interstitial O in a stack of SiO₂ on strained Si₀.₇₅Ge₀.₂₅(001), by its depth at interface 1, strained Si₀.₇₅Ge₀.₂₅(001) under SiO₂"], "model": "The clean cell has 208 atoms and is 10.9 × 10.9 Å in the plane. It repeats 18 Å of Si₀.₇₅Ge₀.₂₅ and 12 Å of amorphous SiO₂, with no vacuum. In the plane the Si₀.₇₅Ge₀.₂₅ has r²SCAN's lattice constant of Si (a = 5.444 Å). The alloy is ordered, but its atoms that bond to the film's anions are all Si, and so are those that bear H. Its band edges are those of a 16-atom cell of another order, which in r²SCAN lay within 0.06 eV (about 10% of the gap) of the mean of six random 64-atom ones. The film is one small, fully bonded network of about 2.2 g/cm³, which stands in for the glass. The channel's atoms with one, two and three bonds to O number 2, 5 and 2 at interface 1, and 2, 5 and 0 at interface 2. The cell has the bonds of a model of SiO₂ on Si(001). That is one of 48 networks that were annealed by switching bonds under a model of springs, with six H atoms on chosen sorts of site. The learned potential PET-MAD relaxed the lowest, and r²SCAN chose among eight for a low energy, a clean gap, a small field in the channel and a usual density. The cell was aged until 47 anneals and pushes with PET-MAD proposed nothing that r²SCAN put 0.01 eV lower. r²SCAN then relaxed its atoms and its period. A real interface has many local structures, and this is only one. The disorder of so small a cell leaves a built-in field of about 0.5 V/nm in the film, in HSE06, which shifts its levels with depth. The alloy's order has two planes of pure Si and two of half Ge in turn, which a trend with depth will follow. The three planes beside interface 2 have no Ge.", "method": "Plane-wave PAW DFT in our DFT code, with waves that fade out about a cutoff of 510 eV and end at 561, the one k-point (¼, ¼, ¼) and 0.01 eV of Gaussian smearing. The meta-GGA r²SCAN and the screened hybrid HSE06 each relaxed all the atoms, at a fixed lattice. The learned potential PET-MAD, which knows no charge, relaxed 108 starts near this site and proposed 15 forms. Rough neutral single points, and then the relaxed states' orbitals, suggested which charges could be stable with the Fermi level between about -1.6 and 2.5 eV on HSE06's scale below. No charge past ±4 was tried, nor past ±2 in a cell that differs from the clean one only by an O atom or an added H. r²SCAN relaxed the likeliest forms, and some that were built by rule, with the charge +1, 0, −1 or −2. In each charge that it held, it also relaxed any new form among the lowest two that another learned potential found from those forms and 32 or more distortions. That search had two rounds, whose starts and forms are counted together, repeats included. The second had more and other distortions, and handed up to twice as many forms to r²SCAN. HSE06 relaxed the lowest of them and further starts, with the charge +1, 0, −1 or −2. Each charge's lowest state was then solved again, in every functional, with a free spin and a search for lower electronic states. A charge counts only if it stays at the defect. Its periodic images are removed by this study's own solution of Komsa and Pasquarello's model, with a Gaussian charge and a fitted dipole between layers of calculated permittivity, lined up at the far atoms. As a check, HSE06 relaxed each state again in a cell of twice the area, without that search. A layer's band edges are calculated apart, in the same functional on a k-mesh, and lined up by the potential at its inner atoms. They are the bulk material's, and lack a thin layer's confinement, though a monolayer's are those of the lone sheet. A crystal's have r²SCAN's shift from spin–orbit coupling, which nothing else has, and a glass's lie in the tails of its bands. No energy has vibrations or temperature.", "known_errors": "Against 10 measured levels of dangling bonds at Si and SiC under SiO₂, HSE06 was 0.58 eV off on average (28% of the gap). That failed our check, as it did no better between like cases than predicting no change. On Si its +1/0 levels were on average 0.31 eV too low (28%), and its 0/−1 levels 0.13 eV too high (12%). On SiC those of a C adatom over a second-layer C, which may not be the measured centre, were 2.01 eV too high (62%). Against 46 measured levels of main-group defects in bulk crystals, placed in the middle of such stacks' channels, HSE06 gave a value for 43, and was 0.13 eV off on average (7% of the gap). That missed our marks, but beat predicting no change between like cases. Against 24 measured levels of transition metals placed likewise, HSE06 was 0.18 eV off on average (13% of the gap). That passed our check. Against 9 measured levels in insulators, which are less surely assigned, HSE06 gave a value for 7, and was 0.54 eV off on average (8% of the insulator's calculated gap), mostly too low. That missed our marks, but beat predicting no change between like cases. Against 36 measured valence offsets at insulators, HSE06 was 0.73 eV off on average (36% of their size), mostly too low. That missed our marks, but beat predicting no change between like cases. HSE06's isotropic hyperfine couplings were a median of 22% from 9 measured ones. That missed our marks, but beat predicting no change between like cases. A 4×4 k-mesh moved r²SCAN's formation energies of seven defects by up to 0.03 eV (about 1%) in a stack on Si that is 12 Å wide, and a Si vacancy's by 0.18 eV (about 5%) in one of 11 Å. The search for forms had one round unless the method says two, and it can miss a lower one, above all in a glass. After one round, a harder search put some charge over 0.1 eV lower in r²SCAN in 18 of 70 random defects, by 0.55 eV on average (19% of those formation energies) and up to 1.3. After two, a third round did so in 8 of 50 others, by 0.47 eV on average (23% of those formation energies) and up to 1.0. A state with fewer than two unpaired electrons had our DFT code's light search for lower electronic states, and its standard one lowered none of 180 such states. In 139 defects, VASP's r²SCAN levels on the same structures differed by 0.02 eV on average (0.8% of the first layer's HSE06 gap).", "notes": ["In HSE06's charge −1 the defect's rebonding has left Si90 short of a bond, about 5 Å away and 2.2 Å into the Si₀.₇₅Ge₀.₂₅ from interface 1, strained Si₀.₇₅Ge₀.₂₅(001) under SiO₂. In charge −1 an unpaired electron is centred there. A carrier on such an atom counts as staying at the defect, but the place given and the model of the images don't follow it there. ", "In HSE06's charge 0 the added atom has displaced one of the stack's own, which leaves O203 as the interstitial. ", "The defect may have further levels in its own layer's wider gap, since a charge whose orbital lies in the bands of Si₀.₇₅Ge₀.₂₅ can't be kept on it here.", "In charge −1 it lies 1.1 Å into the amorphous SiO₂ from interface 1, strained Si₀.₇₅Ge₀.₂₅(001) under SiO₂.", "In charge −2 it lies 0.9 Å into the amorphous SiO₂ from interface 1, strained Si₀.₇₅Ge₀.₂₅(001) under SiO₂.", "At a level outside the gap of Si₀.₇₅Ge₀.₂₅, one of the two charges would in time give its carrier to those bands. It stays at the defect here, since this thin cell's gap is wider or its own atoms hold it."], "conventions": "Edges, levels and orbitals count from each functional's own valence edge of Si₀.₇₅Ge₀.₂₅, where that layer comes nearest to the defect. A formation energy has the Fermi level there, and exchanges atoms with O₂ molecules. Atoms keep their numbers in the clean stack. The near atoms' places count from the defect's centre, with z across the layers. Each is at its periodic image nearest that, so a bond may cross the cell's edge. An IAO charge is an atom's charge in our DFT code's intrinsic atomic orbitals. A distortion includes any shift of whole layers against each other, which so small a cell can exaggerate.", "band_edges_eV": {"HSE06": {"Si₀.₇₅Ge₀.₂₅": {"valence": 0.0, "conduction": 0.91}, "amorphous SiO₂": {"valence": -3.78, "conduction": 3.69}}, "HISS": {"Si₀.₇₅Ge₀.₂₅": {"valence": 0.0, "conduction": 1.17}, "amorphous SiO₂": {"valence": -4.31, "conduction": 4.24}}, "TASK": {"Si₀.₇₅Ge₀.₂₅": {"valence": 0.0, "conduction": 0.84}, "amorphous SiO₂": {"valence": -3.61, "conduction": 4.89}}, "r²SCAN": {"Si₀.₇₅Ge₀.₂₅": {"valence": 0.0, "conduction": 0.57}, "amorphous SiO₂": {"valence": -3.18, "conduction": 3.18}}, "G₀W₀ from HSE06, in the bulk crystal, on HSE06's scale, with no like correction to the defect's levels": {"known_error": "G₀W₀'s edges aren't shown to be better than the hybrids'. It has no vertex terms or vibrations, its gap of Si is 1.41 eV, or 26% over the 1.12 measured at room temperature, and a start from r²SCAN made seven crystals' gaps 6 to 15% narrower.", "Si₀.₇₅Ge₀.₂₅": {"valence": -0.55, "conduction": 0.63}}}, "lowest held charges as the Fermi level rises through the gap of Si₀.₇₅Ge₀.₂₅": {"HSE06": ["0"], "HISS": ["0"], "TASK": ["0"], "r²SCAN": ["0"]}, "charge_transition_levels": [{"charges": "0/−1", "eV": {"HSE06": 3.79, "HISS": 4.26, "TASK": 3.56, "r²SCAN": 3.37}, "against Si₀.₇₅Ge₀.₂₅": {"over the conduction edge": ["HSE06", "HISS", "TASK", "r²SCAN"]}, "in_HSE06": {"both_charges_can_be_the_lowest": false, "mass_weighted_distortion_angstrom_root_u": 10.9, "note": "The two charges differ in their bonds, so the distortion and any relaxation energy include that rebonding, which may have a barrier.", "from the edges of Si₀.₇₅Ge₀.₂₅, eV": {"over_valence": 3.79, "under_conduction": -2.87}, "from the edges of amorphous SiO₂, eV": {"over_valence": 7.57, "under_conduction": -0.1}, "at the fixed atoms of charge −1": {"vertical_level_eV": 0.13, "relaxation_energy_eV": 3.66}, "eV in a cell of twice the area": 3.77}}, {"charges": "0/−2", "eV": {"HSE06": 2.43, "HISS": 2.86, "TASK": 2.26, "r²SCAN": 2.09}, "against Si₀.₇₅Ge₀.₂₅": {"over the conduction edge": ["HSE06", "HISS", "TASK", "r²SCAN"]}, "in_HSE06": {"both_charges_can_be_the_lowest": true, "mass_weighted_distortion_angstrom_root_u": 10.7, "note": "The two charges differ in their bonds, so the distortion and any relaxation energy include that rebonding, which may have a barrier.", "from the edges of Si₀.₇₅Ge₀.₂₅, eV": {"over_valence": 2.43, "under_conduction": -1.52}, "from the edges of amorphous SiO₂, eV": {"over_valence": 6.21, "under_conduction": 1.26}, "eV in a cell of twice the area": 2.43}}, {"charges": "−1/−2", "eV": {"HSE06": 1.07, "HISS": 1.45, "TASK": 0.95, "r²SCAN": 0.8}, "against Si₀.₇₅Ge₀.₂₅": {"over the conduction edge": ["HSE06", "HISS", "TASK", "r²SCAN"]}, "in_HSE06": {"both_charges_can_be_the_lowest": false, "mass_weighted_distortion_angstrom_root_u": 3.0, "note": "The two charges differ in their bonds, so the distortion and any relaxation energy include that rebonding, which may have a barrier.", "from the edges of Si₀.₇₅Ge₀.₂₅, eV": {"over_valence": 1.07, "under_conduction": -0.16}, "from the edges of amorphous SiO₂, eV": {"over_valence": 4.86, "under_conduction": 2.61}, "eV in a cell of twice the area": 1.1}}], "U = E(q+1) + E(q−1) − 2E(q), in eV, by q": {"−1": {"HSE06": -2.71, "HISS": -2.81, "TASK": -2.62, "r²SCAN": -2.57}}, "charge_states": [{"charge": "0", "formation_energy_eV": {"HSE06": -3.79, "HISS": -4.07, "r²SCAN": -3.95}, "in_HSE06": {"net_spin_moment_mu_B": 0, "atoms": [{"atom": "O209", "bonds_angstrom": {"Si123": 1.613, "Si98": 1.613}, "bond_angles_degrees": [144.5], "iao_charge": -0.91}, {"atom": "Si90", "bonds_angstrom": {"O203": 1.629, "O108": 1.679, "Si82": 2.349, "Si81": 2.376}, "bond_angles_degrees": [91.2, 95.8, 107.2, 108.0, 112.5, 134.9], "iao_charge": 1.03, "iao_charge_in_the_clean_stack": 0.47}, {"atom": "Si98", "bonds_angstrom": {"O209": 1.613, "O203": 1.62, "O208": 1.63, "Ge95": 2.287}, "bond_angles_degrees": [92.6, 109.4, 109.8, 112.5, 113.9, 117.4], "iao_charge": 1.48, "iao_charge_in_the_clean_stack": 1.08}, {"atom": "Si123", "bonds_angstrom": {"O188": 1.599, "O209": 1.613, "O171": 1.617, "O152": 1.626}, "bond_angles_degrees": [104.4, 107.6, 109.9, 109.9, 111.4, 113.2], "iao_charge": 1.83, "iao_charge_in_the_clean_stack": 1.83}, {"atom": "O203", "bonds_angstrom": {"Si98": 1.62, "Si90": 1.629}, "bond_angles_degrees": [129.7], "iao_charge": -0.93, "iao_charge_in_the_clean_stack": -0.91}], "new_bonds_angstrom": {"Si90–O203": 1.63, "Si98–O209": 1.61, "Si123–O209": 1.61}, "broken_bonds_angstrom": {"Si90–Si98": 2.94, "Si123–O203": 3.71}, "largest_move_of_a_host_atom_angstrom": {"within 5 Å": 2.33, "beyond": 0.18}, "included_correction_for_periodic_images_eV": 0.0, "near_atoms_angstrom": {"O209": [0.0, 0.0, 0.0], "Si123": [1.31, -0.74, 0.59], "Si98": [-0.69, 0.57, -1.34], "O188": [0.88, -1.18, 2.07], "O203": [-0.88, -0.63, -2.41], "O152": [2.55, 0.3, 0.65], "O208": [-2.08, 1.34, -0.96], "O171": [1.7, -2.09, -0.22], "Ge95": [0.79, 1.68, -2.69], "O157": [-1.74, -1.18, 2.64], "O108": [-2.8, -1.56, -1.2], "Si127": [-0.31, -1.85, 2.91], "O200": [-0.27, 3.35, 1.19], "Si125": [3.0, 1.86, 0.85], "Ge103": [1.97, 3.07, -1.03], "Si90": [-2.21, -1.5, -2.77], "Si101": [2.2, -3.01, -1.47], "Si82": [-0.95, -2.95, -4.12], "Si81": [-3.57, -0.2, -4.21]}}, "change of HSE06's formation energy in a cell of twice the area, eV": 0.02, "higher_forms_without_the_electronic_search": {"r²SCAN": [{"eV_higher": 1.07, "net_spin_moment_mu_B": 0, "new_bonds_angstrom": {"Si90–Ge95": 2.43, "Si98–O209": 1.6, "Ge103–O209": 1.84}, "broken_bonds_angstrom": {"Si90–Si98": 3.49, "Ge95–Ge103": 4.39}}, {"eV_higher": 2.88, "net_spin_moment_mu_B": 0, "new_bonds_angstrom": {"Si90–O107": 1.85, "Si98–O209": 1.61, "Si123–O209": 1.83}, "broken_bonds_angstrom": {"Si90–Si98": 3.78}}]}}, {"charge": "−1", "formation_energy_eV": {"HSE06": 0.0, "HISS": 0.2, "r²SCAN": -0.58}, "in_HSE06": {"net_spin_moment_mu_B": 1, "atoms": [{"atom": "O209", "bonds_angstrom": {"Si98": 1.619, "Si123": 1.819}, "bond_angles_degrees": [92.9], "iao_charge": -0.94}, {"atom": "Si90", "bonds_angstrom": {"O108": 1.665, "Si81": 2.343, "Si82": 2.346}, "bond_angles_degrees": [108.5, 111.2, 124.6], "iao_charge": 0.55, "iao_charge_in_the_clean_stack": 0.47}, {"atom": "Si98", "bonds_angstrom": {"O209": 1.619, "O208": 1.642, "O203": 1.65, "Ge95": 2.341}, "bond_angles_degrees": [89.8, 103.4, 107.5, 109.5, 113.9, 130.0], "iao_charge": 1.43, "iao_charge_in_the_clean_stack": 1.08}], "new_bonds_angstrom": {"Si98–O209": 1.62, "Si123–O209": 1.82}, "broken_bonds_angstrom": {"Si90–Si98": 3.07}, "largest_move_of_a_host_atom_angstrom": {"within 5 Å": 0.89, "beyond": 0.19}, "hirshfeld_spins": {"Si90": 0.44}, "hyperfine_couplings_MHz": [{"atom": "Si90", "isotope": "Si-29", "isotropic": -434.4, "principal_values": [-551.0, -377.3, -374.9]}, {"atom": "Si73", "isotope": "Si-29", "isotropic": -55.3, "principal_values": [-64.9, -51.3, -49.8]}, {"atom": "Si82", "isotope": "Si-29", "isotropic": -45.3, "principal_values": [-54.3, -42.5, -39.0]}, {"atom": "Si81", "isotope": "Si-29", "isotropic": -36.1, "principal_values": [-43.2, -34.3, -30.9]}], "localised_orbitals": [{"eV": 0.19, "spin": "up", "filling": 1.0, "share_on_the_near_atoms": 0.66, "largest_shares": {"Si90": 0.3, "Ge103": 0.08, "Ge95": 0.07, "Si82": 0.05}}], "included_correction_for_periodic_images_eV": 0.09, "near_atoms_angstrom": {"O209": [0.3, 0.93, 0.49], "Si98": [-0.58, 0.61, -0.83], "O203": [-0.1, -0.97, -0.75], "Si123": [1.14, -0.69, 0.44], "O188": [0.7, -1.13, 1.95], "O208": [-2.09, 1.25, -0.79], "O152": [2.62, 0.15, 0.5], "O171": [1.88, -2.17, -0.01], "Ge95": [0.58, 1.44, -2.68], "O108": [-2.71, -1.48, -1.33], "Si127": [-0.38, -1.87, 2.83], "Si125": [2.93, 1.72, 0.75], "O157": [-1.86, -1.26, 2.66], "Ge103": [1.85, 2.93, -1.08], "Si90": [-2.03, -1.21, -2.83], "O200": [-0.45, 3.47, 1.16], "Si101": [2.25, -3.0, -1.32], "Si82": [-0.85, -2.83, -4.06], "Si81": [-3.54, -0.14, -4.26]}}, "change of HSE06's formation energy in a cell of twice the area, eV": 0.0}, {"charge": "−2", "formation_energy_eV": {"HSE06": 1.07, "HISS": 1.65, "r²SCAN": 0.22}, "in_HSE06": {"net_spin_moment_mu_B": 0, "atoms": [{"atom": "O209", "bonds_angstrom": {"Si98": 1.67, "Si123": 1.757}, "bond_angles_degrees": [95.5], "iao_charge": -0.96}], "new_bonds_angstrom": {"Si98–O209": 1.67, "Si123–O209": 1.76}, "largest_move_of_a_host_atom_angstrom": {"within 5 Å": 1.05, "beyond": 0.11}, "included_correction_for_periodic_images_eV": 0.21, "near_atoms_angstrom": {"O209": [0.28, 0.84, 0.28], "Si98": [-0.62, 0.42, -1.06], "O203": [-0.02, -1.13, -0.81], "Si123": [1.14, -0.68, 0.39], "O188": [0.68, -1.09, 1.92], "O208": [-2.04, 1.3, -0.81], "O152": [2.63, 0.17, 0.56], "O171": [1.99, -2.16, 0.03], "Ge95": [0.65, 1.46, -2.69], "O108": [-2.75, -1.5, -1.24], "Si127": [-0.38, -1.85, 2.79], "Si90": [-1.95, -1.05, -2.66], "O157": [-1.88, -1.27, 2.66], "Si125": [2.95, 1.73, 0.76], "Ge103": [1.88, 2.92, -1.08], "O200": [-0.4, 3.44, 1.17], "Si101": [2.26, -2.99, -1.31]}}, "change of HSE06's formation energy in a cell of twice the area, eV": 0.03}], "to_add_to_HSE06's_formation_energies_eV": {"with O from amorphous SiO₂ that is in equilibrium with the element Si": 4.29}, "charges_tried_and_not_held": {"HSE06": {"+1": "a hole lay in the stack's own filled states, wholly or in part"}, "r²SCAN": {"+1": "a hole lay in the stack's own filled states, wholly or in part"}}, "agreement_of_the_functionals": {"formation_energies_of_one_sign": "2 of 3"}, "run_times": ["r²SCAN relaxation in our DFT code, 17 runs (208 to 209 atoms): 37 to 816 s each on 16 vCPUs (AMD EPYC, AMD EPYC 9755, Intel Xeon).", "search of the defect's forms with the learned potential PET-MAD, 2 runs (209 atoms): 360 to 561 s each on 16 vCPUs (Intel Xeon).", "r²SCAN single point with a search for lower states in our DFT code, 4 runs (208 to 209 atoms): 97 to 356 s each on 16 vCPUs (AMD EPYC, Intel Xeon, Intel Xeon 6975P-C).", "r²SCAN rough single points on the proposed forms in our DFT code, 5 runs (209 atoms): 25 to 225 s each on 16 vCPUs (AMD EPYC, AMD EPYC 9755, Intel Xeon, Intel Xeon 6975P-C).", "relaxations with a learned potential, and not DFT, 4 runs (209 atoms): 5 to 11 s each on one shared H100.", "HSE06 relaxation in our DFT code, 5 runs (208 to 209 atoms): 221 to 653 s each on 16 vCPUs (AMD EPYC, Intel Xeon).", "HSE06 single point with a search for lower states in our DFT code (208 atoms): 34 s on one H100.", "HSE06 single point with a search for lower states in our DFT code, 4 runs (209 atoms): 434 to 937 s each on 32 vCPUs (AMD EPYC, Intel Xeon).", "HISS single point with a search for lower states in our DFT code, 3 runs (209 atoms): 405 to 1,138 s each on 32 vCPUs (AMD EPYC, Intel Xeon).", "HISS single point with a search for lower states in our DFT code (208 atoms): 58 s on one H200.", "TASK single point with a search for lower states in our DFT code, 4 runs (208 to 209 atoms): 91 to 215 s each on 16 vCPUs (AMD EPYC, Intel Xeon).", "HSE06 relaxation in our DFT code (416 atoms): 40 s on one H200.", "HSE06 relaxation in our DFT code, 2 runs (417 atoms): 572 to 1,932 s each on 32 vCPUs (AMD EPYC, Intel Xeon).", "HSE06 relaxation in our DFT code (417 atoms): 53 s on one H100."]}